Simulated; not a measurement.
{"property": "capture of carriers at a defect's level", "host": "β-Ga₂O₃", "formula": "Ga2O3", "space_group": "C2/m", "defect": "C on a site of O", "symbol": "C_O", "level": "(+5/+4)", "lies_on": "site 3 of O's 3 kinds (3 Ga at a mean 1.87 Å in the crystal)", "series": ["Capture at the levels of C_O in β-Ga₂O₃", "Capture at the (+5/+4) level of C_O in β-Ga₂O₃, alone and with a neighbouring defect", "Capture at the (+5/+4) level of defects on a site of O in β-Ga₂O₃", "Capture at the (+5/+4) level of C on an anion's site, in several hosts"], "method": "Every value is calculated by DFT, and not measured, in our plane-wave PAW DFT code. Each is under its method's name: the screened hybrid HSE06; DD-r²SCAN, which is r²SCAN with a share of 1/ε∞ = 0.265 of unscreened exact exchange; the middle-range hybrid HISS; or plain r²SCAN, whose gap is too narrow. The cell has 170 sites, on r²SCAN's lattice, with one mean-value k-point and smooth cutoffs centred on 510 eV (HSE06 and HISS) and 540 eV (DD-r²SCAN and r²SCAN). Each charge's start came from a search of many sites, shapes and spins in r²SCAN and HSE06, on an earlier build. HSE06 relaxed those starts. To find two states that a downhill path joins, one charge's structure is then given the other charge and relaxed. Each method relaxed both states at those spins, and followed each along the line through the minima, with closed shells kept unpolarised. Lower electronic states were searched for at both minima's structures, and not at the other points. The points take a looser SCF tolerance than the default, which moved a test's energy by under 0.2 meV. Where the carrier leaves its orbital on the defect, the difference of the two curves is extended as a straight line. Levels have Kumagai and Oba's correction (Phys. Rev. B 89, 195205), and count from that method's own band edges. The ions beyond the cell are added, as a second vibration that a point charge displaces, to the relaxation energies, Huang–Rhys factors, light, barriers and cross-sections. Cross-sections follow Alkauskas, Yan and Van de Walle (Phys. Rev. B 90, 075202), on each method's anharmonic curves. All take HSE06's electron–phonon coupling with the bands within 26 meV of the edge, uncorrected for the cell's charge, and a point charge's Sommerfeld factor at HSE06's harmonic mean mass. That analysis is by our own code. There is no spin–orbit coupling, dispersion term, vibrational entropy or narrowing of the gap by vibrations.", "lab_check": {"result": "This kind missed most of the marks that were set before it was compared with measurements. Only its levels passed. The figures are HSE06's, mostly for Si, Ge and GaN, and no gate oxide or silicon nitride was checked.", "levels": "Passed in HSE06 and DD-r²SCAN, and missed in the other two. 55 of 57 were found, and missed by 0.13 eV on average (10% of the gap), and by up to 0.67. DD-r²SCAN's missed by 0.13, HISS's by 0.18 and r²SCAN's by 0.28. Differences within a host missed by 0.14 eV, which is 90% of their mean size, though those over 0.2 eV had the right sign in 93% of pairs. The only three in oxides (Ga₂O₃ and ZnO) were all about 0.4 eV too shallow (34 to 71% of their depth). HSE06's gaps of GaN and AlN are 8% too narrow, and the other hybrids' 5 to 16% too wide. Oxides' gaps may be further off.", "relaxation_energies": "Missed. 20 were too large by 0.17 eV on average (53% of the measured mean), as an offset and not a factor, and the other hybrids' were larger still. In GaN about 0.07 eV of that comes from how the measured ones are defined. Changes within a host were good to 28%, and those over 0.1 eV had the right sign in 96% of pairs. Ten phonon energies were 37% too low, largely as they leave out the ions beyond the cell.", "light": "Missed. All 16 energies were too low, by 0.45 eV on average (17%; DD-r²SCAN's missed by 12% and HISS's by 11%) and by up to 1.3 in ZnO, though changes over 0.2 eV within a host all had the right sign. Ten widths in GaN were within 11% on average, but their order was unreliable.", "cross_sections": "Missed badly. 30 of 44 got a value. The 16 that release under three times their relaxation energy were off by a median factor of 10, and by up to 10⁵. The other 14 were off by a median factor of about 6,000, and by up to 10¹⁰ or more, nearly all too low, as were all 7 at attractive centres.", "barriers": "Missed. The cross-sections' own had a value for only 11, which missed by 0.02 eV on average, or as much as their size. Of the 16 classical barriers on the curves, 8 were under 0.1 eV, and the rest were 0.12 to 2.3 eV. So a high barrier or a small cross-section here doesn't show that the real capture is slow."}, "known_error": "A random sample, of 69 levels of 25 defects, was repeated in HSE06 in a cell about twice as large, at one k-point. In gaps over 2 eV the levels moved by 0.3% of the gap on average, the relaxation energies by 1.5% of their mean and the barriers by 5% of theirs. In narrower gaps those were 1.3%, 7% and 27%, the last mostly in a few cases. Cross-sections typically moved under twofold, but at worst by over 10⁵ (in Ge). By the later, fuller set of those repeats, about one in nine distances between the minima, and one in seven Huang–Rhys factors, moved by 10% or more. Searching 26 crossings in all coordinates changed their barriers by about 20% of their mean, and lowered 5 by over 0.1 eV. In a small cell, VASP's HSE06 repeated 172 sums of the two relaxation energies to 0.3% of their mean in the wider gaps, and to 0.5% in the narrower. In one more it ended in another electronic state, and was 55% higher. A barrier that rests on an extended curve is rough. Searching 61 defects again, with three times the random moves, found a lower state at 7 of their 183 stable charges (4%).", "definitions": "Q is the mass-weighted distance along the straight line from the higher charge's minimum (x = 0) to the lower's (x = 1). A charge's relaxation energy is its energy at the other's structure above its own minimum. Its phonon energy is from the cell's curvature along Q about that minimum, and its Huang–Rhys factor counts the phonons in its relaxation. A barrier on the curves is the least classical energy at which the two states meet, with the carrier at its band's edge. Tunnelling or a crossing off the line can make a real activation energy far lower, and a repulsive centre's field adds to it. Marcus's is (released − λ)²/4λ, for the mean relaxation energy λ, where the two are within twofold. A capture is inverted if it releases more than the final charge's relaxation energy. Light's energies are vertical ones, between the level and that band's edge. They're given where they lie in the gap and both charges keep the carrier on the defect, and don't show that it glows. A width is at half height, for a Gaussian. It takes one vibration along the line for all those in the cell, and so is narrower than they would give wherever soft and stiff ones both take part. A cross-section is for direct capture by many phonons alone, into one final structure, and is the coefficient over √(3kT/m), with the density-of-states mass. It leaves out capture through excited or hydrogen-like states, other vibrations, Auger capture and light, so a real one can be far larger. The carrier is taken to be in its band, though many oxides trap holes by themselves. A host's atom between the sites, with an empty site beside it, has sometimes just swung aside by about 1 Å, with its bonds whole. A small v is a vacancy.", "notes_with_values_in_HSE06_unless_they_name_another_method": ["In this host HSE06 traps a hole with no defect, about 0.24 eV from its band's edge. So a defect binds one only by as much as its level is deeper than that.", "Some of these results are doubtful; see the notes after them."], "band_gap_eV": {"HSE06": 4.21, "DD-r²SCAN": 5.54, "HISS": 5.39, "r²SCAN": 3.02}, "level_above_valence_band_eV": {"HSE06": 0.54, "DD-r²SCAN": 1.37, "HISS": 1.23, "r²SCAN": -0.3}, "distance_between_the_minima_u½Å": {"HSE06": 10.29, "DD-r²SCAN": 10.4, "HISS": 10.41, "r²SCAN": 10.18}, "longest_move_of_an_atom_Å": {"HSE06": 1.09, "DD-r²SCAN": 1.1, "HISS": 1.09, "r²SCAN": 1.08}, "part_of_each_relaxation_energy_from_ions_beyond_the_cell_eV": 0.3, "states": [{"charge": 5, "net_spin_μB": 1, "structure_in_HSE06": "One C lies between the sites, with 3 O at 1.26 to 1.29 Å. A 3-fold site of O is empty, 2.76 Å from the C. Of the host's other atoms, these have drawn together: Ga–Ga from 3.33 to 2.69 Å, Ga–O from 3.30 to 2.07 Å and O–Ga from 3.30 to 2.10 Å. Of the host's other atoms, these have drawn apart: Ga–O from 1.94 to 2.71 Å, O–Ga from 2.08 to 2.92 Å and Ga–O from 1.94 to 2.72 Å.", "relaxation_is_a_rough_one_from_an_extended_curve_in": "r²SCAN", "relaxation_energy_eV": {"HSE06": 1.33, "DD-r²SCAN": 1.52, "HISS": 1.58, "r²SCAN": 1.08}, "phonon_energy_meV": {"HSE06": 20, "DD-r²SCAN": 21, "HISS": 21, "r²SCAN": 19}, "Huang_Rhys_factor": {"HSE06": 56.0, "DD-r²SCAN": 62.0, "HISS": 65.0, "r²SCAN": 45.0}}, {"charge": 4, "net_spin_μB": 0, "structure_in_HSE06": "One C lies between the sites, with 3 O at 1.27 to 1.29 Å. A 3-fold site of O is empty, 2.89 Å from the C. Of the host's other atoms, these have drawn together: Ga–Ga from 3.33 to 2.68 Å and Ga–O from 3.30 to 2.15 Å. Of the host's other atoms, these have drawn apart: Ga–O from 1.94 to 2.59 Å, O–Ga from 2.08 to 2.92 Å and Ga–O from 1.94 to 2.65 Å.", "relaxation_energy_eV": {"HSE06": 2.27, "DD-r²SCAN": 2.36, "HISS": 2.49, "r²SCAN": 2.1}, "phonon_energy_meV": {"HSE06": 24, "DD-r²SCAN": 24, "HISS": 25, "r²SCAN": 24}, "Huang_Rhys_factor": {"HSE06": 86.0, "DD-r²SCAN": 89.0, "HISS": 93.0, "r²SCAN": 80.0}}], "electron_capture": {"reaction": "C_O(+5) + e⁻ → C_O(+4)", "centre": "attractive", "energy_released_eV": {"HSE06": 3.67, "DD-r²SCAN": 4.18, "HISS": 4.16, "r²SCAN": 3.32}, "Marcus's_barrier_eV": {"HSE06": 0.49, "DD-r²SCAN": 0.64, "HISS": 0.56, "r²SCAN": 0.47}, "emitted_light_eV": {"HSE06": 1.4, "DD-r²SCAN": 1.81, "HISS": 1.67, "r²SCAN": 1.23}, "its_width_at_0_K_eV": {"HSE06": 0.38, "DD-r²SCAN": 0.38, "HISS": 0.39, "r²SCAN": 0.38}, "doubts_on_the_cross_section": "With the coupling at C_O(+5) instead, HSE06 gives 3.7e-21 cm². An attractive centre often captures much faster through its hydrogen-like states.", "direct_multiphonon_cross_section_at_300_K_cm²": {"HSE06": 2.9e-19, "DD-r²SCAN": 3.7e-23, "HISS": 1.4e-21, "r²SCAN": 7.7e-18}, "its_range_among_the_hybrids_in_decades": 3.9, "in_HSE06": {"coupling_eV_per_u½Å": 0.063, "coupling_taken_at": "C_O(+4)", "Sommerfeld_factor_at_300_K": 38.0, "coefficient_at_300_K_cm³_per_s": 6.4e-12, "cross_section_cm²": {"150 K": 2.2e-19, "450 K": 7.7e-19}, "its_activation_energy_near_300_K_eV": 0.04}}, "hole_capture": {"reaction": "C_O(+4) + h⁺ → C_O(+5)", "centre": "repulsive", "energy_released_eV": {"HSE06": 0.54, "DD-r²SCAN": 1.37, "HISS": 1.23, "r²SCAN": -0.3}, "barrier_on_the_curves_eV": {"DD-r²SCAN": 0.01, "HISS": 0.03}, "Marcus's_barrier_eV": {"HSE06": 0.22, "DD-r²SCAN": 0.04, "HISS": 0.08, "r²SCAN": 0.56}, "absorbed_light_that_frees_the_carrier_eV": {"HSE06": 2.81, "DD-r²SCAN": 3.73, "HISS": 3.72, "r²SCAN": 1.8}, "doubts_on_the_cross_section": "A point charge overstates the repulsion of so heavy or weakly screened a carrier.", "direct_multiphonon_cross_section_at_300_K_cm²": {"HSE06": "under 1e-24", "DD-r²SCAN": "under 1e-24", "HISS": "under 1e-24", "r²SCAN": "under 1e-24"}, "in_HSE06": {"coupling_eV_per_u½Å": 0.0019, "coupling_taken_at": "C_O(+5)", "Sommerfeld_factor_at_300_K": 2.2e-15}}, "agreement_between_methods": {"the_level_lies": {"in the gap's lower half": "HSE06, DD-r²SCAN and HISS", "outside the gap": "r²SCAN"}, "the_lower_barrier_on_the_curves_is": {"the hole's": "HSE06, DD-r²SCAN, HISS and r²SCAN"}, "the_electron's_capture_is": {"inverted": "HSE06, DD-r²SCAN, HISS and r²SCAN"}, "the_hole's_capture_is": {"not inverted": "HSE06, DD-r²SCAN, HISS and r²SCAN"}, "range_of_λ_among_the_hybrids_as_percent_of_its_mean": 12}, "atoms_in_HSE06": {"orbital_that_takes_the_carrier": "By Löwdin's projections at x = 0.5 and one k-point, which can make like atoms differ, it has 42% on Ga1 (mostly s), 10% on Ga4 (mostly p) and 9% on O4 (mostly p), and 3% on the half of the atoms that is furthest from the defect.", "bonds_and_near_distances_that_change_most_Å_from_+5_to_+4": ["O7–Ga4 2.097 → 3.456", "Ga1–Ga4 3.772 → 2.575", "O7–Ga6 2.230 → 1.965", "Ga3–O1 2.312 → 2.149", "Ga1–O3 2.035 → 2.145", "O7–Ga5 2.007 → 1.904"], "columns": "atom | place at x = 0, in Å from the defect's middle | move to x = 1, in Å | moments at x = 0 and 1, in μB | Bader charges likewise", "nearest_atoms": ["C1 | -1.23 -0.47 -0.41 | -0.10 -0.05 -0.08 | 0.02 0.00 | 2.38 2.38", "O1 | -1.00 -0.79 0.79 | -0.15 -0.07 -0.07 | 0.03 0.00 | -1.31 -1.31", "O2 | -2.34 0.13 -0.69 | -0.07 0.01 -0.06 | 0.01 0.00 | -1.31 -1.31", "O3 | -0.32 -0.70 -1.29 | -0.12 -0.07 -0.07 | 0.04 0.00 | -1.29 -1.31", "Ga1 | 1.19 -0.85 0.07 | -0.07 0.21 0.04 | 0.45 0.00 | 1.43 1.17", "Ga2 | 3.36 0.54 0.84 | 0.05 0.02 -0.01 | 0.08 0.00 | 1.95 1.96", "Ga3 | -3.27 -1.22 0.92 | 0.01 0.01 0.01 | 0.00 0.00 | 2.03 2.04", "Ga4 | -0.44 2.55 -0.07 | 0.78 -0.73 0.21 | 0.02 0.00 | 1.96 1.60", "Ga5 | -3.12 2.10 1.01 | 0.09 0.04 -0.12 | 0.00 0.00 | 2.02 2.03", "Ga6 | -2.96 5.11 0.82 | -0.01 -0.04 -0.08 | 0.00 0.00 | 2.05 2.06"]}, "curves_in_HSE06": {"columns": "x | Q in u½Å | the cell's energy in eV above its own minimum, of C_O(+5) | of C_O(+4). Brackets mark a point that the curve leaves out, as one charge's electrons are changing their state there or before it, and a dash one that wasn't obtained.", "points": ["-0.44 | -4.49 | 2.695 | 5.142", "-0.36 | -3.71 | 1.464 | 3.851", "-0.27 | -2.76 | 0.609 | 2.911", "-0.24 | -2.47 | 0.451 | 2.726", "0.00 | 0.00 | 0.000 | 1.970", "0.10 | 1.03 | 0.029 | 1.829", "0.20 | 2.06 | 0.085 | 1.684", "0.30 | 3.09 | 0.144 | 1.507", "0.40 | 4.12 | 0.198 | 1.287", "0.50 | 5.15 | 0.248 | 1.029", "0.60 | 6.18 | 0.307 | 0.751", "0.70 | 7.21 | 0.394 | 0.477", "0.80 | 8.24 | 0.529 | 0.237", "0.90 | 9.27 | 0.735 | 0.066", "1.00 | 10.29 | 1.032 | 0.000", "1.15 | 11.84 | (1.655) | 0.186", "1.26 | 13.01 | (2.188) | 0.633", "1.38 | 14.19 | – | 1.434", "1.49 | 15.34 | – | 2.640"]}, "host_crystal": {"primitive_cell_Å": ["0.0000 3.0398 0.0000", "-1.3888 0.0000 5.6410", "6.1283 -1.5199 0.0022"], "supercell_matrix": [[-2, -2, -1], [-4, 1, 0], [1, -1, -2]], "nearest_image_Å": 12.6, "means_over_directions_in_r²SCAN": {"optical_permittivity": 3.78, "static_permittivity": 11.0, "mean_longitudinal_optical_phonon_meV": 80}, "masses_of_one_band_and_valley_in_HSE06": {"electron": {"density_of_states": 0.27, "harmonic_mean": 0.27}, "hole": {"density_of_states": 3.7, "harmonic_mean": 3.6}}}, "notes_on_the_results": {"notes_with_values_in_HSE06_unless_they_name_another_method": ["In C_O(+5), C has left its site.", "The search for starts, in HSE06 or r²SCAN, met a state well under its own lowest C_O(+5), at this charge or another, in which the host had rearranged further or another defect had formed. That state wasn't taken as a start.", "In C_O(+4), C has left its site.", "In HSE06, DD-r²SCAN, HISS and r²SCAN the charge correction of C_O(+5) is large or fits poorly, so the level is less sure.", "In HSE06, DD-r²SCAN, HISS and r²SCAN an atom moves by over 0.6 Å, so one straight vibration describes the change only roughly.", "In r²SCAN the level lies outside the gap, so one of the two charges would give up its carrier to a band."]}, "run_times": ["HSE06 relaxation and search for lower electronic states in our DFT code, 3 runs (170 atoms): 25 s each on one H100.", "HSE06 in our DFT code: both charges' relaxations, the points of both curves, and the searches for lower electronic states (170 atoms): 231 s on one H100.", "HSE06 relaxation of the perfect supercell, and band edges in the primitive cell, in our DFT code (170 atoms): 19 s on one H200.", "HSE06 electron–phonon couplings with the band edges in our DFT code (170 atoms): 160 s on one H100.", "DD-r²SCAN in our DFT code: both charges' relaxations, the points of both curves, and the searches for lower electronic states (170 atoms): 307 s on one H100.", "DD-r²SCAN relaxation of the perfect supercell, and band edges in the primitive cell, in our DFT code (170 atoms): 17 s on one H200.", "HISS in our DFT code: both charges' relaxations, the points of both curves, and the searches for lower electronic states (170 atoms): 302 s on one H100.", "HISS relaxation of the perfect supercell, and band edges in the primitive cell, in our DFT code (170 atoms): 51 s on one H200.", "r²SCAN in our DFT code: both charges' relaxations, the points of both curves, and the searches for lower electronic states (170 atoms): 1,213 s on 32 vCPUs (Intel Xeon).", "r²SCAN relaxation of the perfect supercell, and band edges in the primitive cell, in our DFT code (170 atoms): 20 s on 32 vCPUs (AMD EPYC)."]}